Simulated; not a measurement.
{"formula": "Ba2HfZrO6", "space_group": "Fm-3m", "property": "phonon spectrum", "method": {"name": "harmonic phonons by finite displacements in r²SCAN", "program": "The DFT code for the forces and phonopy 4.13 for the interpolation, with our own scripts for the force constants and sums", "known_error": "In our tests of r²SCAN on insulators without moments, the highest optical frequency at Γ, without any longitudinal shift, was typically 1.3% from the measured one (91 crystals) and the entropy at 298 K 1.2% (62), with nine in ten within about 6 and 4%, but one soft polar mode was 30% too low."}, "notes": ["The force constants are from frozen waves at 8 distinct wavevectors, on a superlattice that is at least 23 Å across.", "The LO–TO splitting is from Born charges and ε∞ found by perturbation theory with r²SCAN.", "The sums over the modes are given whether or not the crystal survives to each temperature, and leave out anharmonicity and thermal expansion.", "An instability between the calculated wavevectors could be missed, as could a weak one to a uniform strain.", "The Debye temperature is that of a Debye spectrum with the same mean frequency, and can lie far from the usual one, which rests on the sound waves.", "The dispersion's lines are in the reciprocal axes of the conventional cell, and run from Γ up to the wave that doubles the primitive cell. At ζ = 0 the longitudinal modes have their shift for that direction.", "The values leave out spin–orbit coupling.", "The remaining notes are on the crystal's structure and ground state.", "The gap in r²SCAN is typically 20 to 30% too narrow, by our tests."], "values": {"has_imaginary_modes": false, "highest_frequency_cm-1": 808, "optical_frequencies_at_gamma_cm-1": [43, 43, 43, 104, 104, 104, 108, 108, 108, 190, 190, 190, 209, 209, 209, 271, 271, 271, 375, 375, 375, 508, 508, 508, 552, 552, 808], "frequencies_at_zone_boundary_cm-1": {"L": [82, 82, 84, 84, 90, 91, 137, 137, 153, 153, 157, 161, 174, 215, 215, 228, 254, 254, 316, 316, 326, 326, 399, 412, 528, 528, 535, 535, 751, 762], "X": [84, 85, 85, 85, 85, 91, 106, 106, 120, 136, 201, 201, 208, 215, 215, 245, 272, 272, 287, 287, 328, 328, 416, 423, 476, 493, 493, 561, 727, 777]}, "dispersion_cm-1": {"(ζ, 0, 0)": {"ζ = 0": [0, 0, 0, 43, 43, 43, 104, 104, 104, 108, 108, 127, 190, 190, 209, 209, 209, 264, 271, 271, 375, 375, 375, 388, 508, 508, 552, 552, 686, 808], "ζ = 1/2": [59, 59, 72, 95, 95, 95, 107, 112, 112, 140, 140, 155, 202, 202, 215, 228, 240, 240, 277, 277, 357, 357, 397, 408, 501, 501, 527, 556, 710, 793], "ζ = 1": [84, 85, 85, 85, 85, 91, 106, 106, 120, 136, 201, 201, 208, 215, 215, 245, 272, 272, 287, 287, 328, 328, 416, 423, 476, 493, 493, 561, 727, 777]}, "(ζ, ζ, 0)": {"ζ = 0": [0, 0, 0, 43, 43, 43, 104, 104, 104, 108, 108, 127, 190, 190, 209, 209, 209, 264, 271, 271, 375, 375, 375, 388, 508, 508, 552, 552, 686, 808], "ζ = 1/2": [73, 74, 85, 90, 95, 104, 117, 138, 140, 153, 153, 159, 188, 220, 224, 234, 252, 278, 281, 282, 332, 346, 405, 412, 494, 525, 538, 543, 734, 775], "ζ = 1": [84, 85, 85, 85, 85, 91, 106, 106, 120, 136, 201, 201, 208, 215, 215, 245, 272, 272, 287, 287, 328, 328, 416, 423, 476, 493, 493, 561, 727, 777]}, "(ζ, ζ, ζ)": {"ζ = 0": [0, 0, 0, 43, 43, 43, 104, 104, 104, 108, 108, 127, 190, 190, 209, 209, 209, 264, 271, 271, 375, 375, 375, 388, 508, 508, 552, 552, 686, 808], "ζ = 1/4": [56, 56, 93, 96, 97, 98, 98, 109, 109, 124, 124, 126, 197, 207, 207, 247, 247, 253, 266, 266, 362, 362, 387, 401, 515, 515, 546, 546, 708, 795], "ζ = 1/2": [82, 82, 84, 84, 90, 91, 137, 137, 153, 153, 157, 161, 174, 215, 215, 228, 254, 254, 316, 316, 326, 326, 399, 412, 528, 528, 535, 535, 751, 762]}}, "density_of_states": {"bin_width_cm-1": 50, "percent_of_modes": [0, 19, 14, 10, 11, 12, 7, 3, 6, 3, 9, 2, 0, 0, 3, 4, 0]}, "mean_frequency_cm-1": 280, "mean_frequency_by_element_cm-1": {"Ba": 98, "Hf": 165, "Zr": 235, "O": 367}, "debye_temperature_of_the_mean_frequency_K": 537, "widest_gap_cm-1": 125, "branch_groups": [{"branches": 24, "range_cm-1": [0, 423], "kinetic_energy_percent": {"O": 50, "Ba": 25, "Hf": 12, "Zr": 12}}, {"branches": 4, "range_cm-1": [476, 561], "kinetic_energy_percent": {"O": 99}}, {"branches": 2, "range_cm-1": [686, 808], "kinetic_energy_percent": {"O": 98}}], "zero_point_energy_meV_per_atom": 52.1, "vibrational_free_energy_meV_per_atom": {"50 K": 52, "100 K": 49, "200 K": 36, "298 K": 13, "600 K": -94, "1000 K": -293}, "vibrational_entropy_J_per_K_mol_atoms": {"50 K": 2.3, "100 K": 7.8, "200 K": 17.9, "298 K": 25.6, "600 K": 41.4, "1000 K": 53.7}, "isochoric_heat_capacity_J_per_K_mol_atoms": {"50 K": 5.0, "100 K": 11.2, "200 K": 17.8, "298 K": 20.8, "600 K": 23.7, "1000 K": 24.5}, "isochoric_specific_heat_at_298_K_J_per_g_K": 0.325, "mean_on_site_force_constant_N_per_m": {"Ba": 95, "Hf": 359, "Zr": 347, "O": 161}, "rms_displacement_along_one_axis_at_298_K_Å": {"Ba": 0.083, "Hf": 0.053, "Zr": 0.055, "O": 0.097}, "rms_displacement_along_one_axis_at_0_K_Å": {"Ba": 0.037, "Hf": 0.026, "Zr": 0.031, "O": 0.063}}, "structure": {"cell": {"a": 8.382}, "sites": [["Ba", "8c", 0.25, 0.25, 0.25], ["Hf", "4a", 0, 0, 0], ["Zr", "4b", 0.5, 0.5, 0.5], ["O", "24e", 0.2491, 0, 0]], "relaxed_in": "r²SCAN", "starting_structure": "a calculated one from the Alexandria database"}, "ground_state": {"method": "r²SCAN", "program": "dft", "energy_above_hull_meV_per_atom": 0, "magnetic_order": "none"}, "notes_on_the_results": {"notes": ["The optical frequencies at Γ are without the shift of the longitudinal modes, which takes none above the highest.", "The zone's boundary is listed only where a wave doubles the cell. The softest mode there has 84% of its kinetic energy on Ba and 15% on Hf, and moves the atoms mostly across the wavevector. Ba moves furthest."]}, "run_times": {"this_property": ["r²SCAN single point, 13 runs: from 9 s (10 atoms, 4×4×4 k-mesh) to 33 s (20 atoms, 32 k-points) on 4 vCPUs (AMD EPYC), summing to 5.3 min.", "r²SCAN single point, 25 runs (40 atoms, 16 k-points): 14 to 27 s each on 16 vCPUs (AMD EPYC), summing to 7.7 min.", "r²SCAN DFPT permittivity and Born charges with their ground state (10 atoms, 4×4×4 k-mesh, further k-points of its own for the field's response): 16 s on 4 vCPUs (AMD EPYC).", "phonopy, phonon spectrum and thermal properties from given force constants (10 atoms): 2 s on 4 vCPUs (Intel Xeon).", "phonopy, phonon density of states from given force constants (10 atoms): 5 s on 4 vCPUs (Intel Xeon).", "phonopy, phonon dispersion from given force constants (10 atoms): 2 s on 4 vCPUs (Intel Xeon).", "Together these used 2.4 vCPU-hours."]}}